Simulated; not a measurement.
{"reaction": "CuCp(PH3) → CuCp + PH3", "what": "Loss of PH3 from (cyclopentadienyl)(phosphine)copper as a neutral molecule, in the gas", "ligands": {"Cp": "cyclopentadienyl", "PH3": "phosphine"}, "about": "Each species is calculated as one uncharged molecule in vacuum, in its lowest form found, whatever its form in a real solid, liquid or vapour. Molecules are chosen to fill series, and some have never been made.", "series": ["Loss of L from CuCpL as a neutral molecule, in the gas", "Loss of PH3 from Cu(PH3)Z as a neutral molecule, in the gas"], "method": {"program": "The DFT code, in Gaussian basis sets, with all electrons and scalar relativity (X2C).", "structures": "Shapes, conformers and spins were searched with the learned potential OrbMol-v2. The lowest few of each spin were then relaxed in PBE0-D3(BJ), which also gave the harmonic vibrations. That used x2c-TZVPPall on C and H, and the energies' basis on other atoms.", "energies": "Single points on those structures, each with a search for lower electronic states, in x2c-TZVPPall (quadruple zeta from K on) with added diffuse functions, and with no counterpoise correction. Open shells are unrestricted, and so is a singlet where that lowers it. Each species has the spin that is lowest in ωB97M-V, which is the main method. ωB97M(2) is a double hybrid. Its second-order term can fail badly for a partly filled d shell, above all in the first row.", "CCSD(T)": "On restricted Hartree–Fock orbitals, in x2c-TZVPPall, plus MP2's change on going to x2c-QZVPPall with added diffuse functions. Hf to Hg instead have cc-pwCVTZ-PP and cc-pwCVQZ-PP, with core potentials. The valence is correlated, with any shells just under it, and the rest is frozen. It isn't extrapolated to a complete basis.", "thermal_terms": "An ideal gas at 1 bar, of rigid rotors with PBE0-D3(BJ)'s unscaled harmonic vibrations. The entropy of modes under about 100 cm⁻¹ is damped by Grimme's formula. Only one conformer counts, so entropies and free energies of floppy molecules are rough. All the methods share these terms, and the spin–orbit shift.", "charges_and_bond_orders": "Intrinsic charges and spin populations come from the DFT code's own form of intrinsic atomic orbitals, and bond orders are Wiberg–Mayer indices in similar orbitals.", "spin_orbit_coupling": "Only degenerate radicals' first-order lowering is counted, from their PBE0 orbitals, or for a free atom from the DFT code's built-in PBE atom."}, "check_against_measurements": "On 25 measured binding enthalpies of neutral ligands (mostly CO on transition metals, and amines and ethers on group 13), ωB97M-V is off by a mean of 13 kJ/mol (12%), and misses the marks that were set beforehand. Its changes between like molecules are 52% off, and 23 of the 27 clear ones have the right sign. The other methods' mean errors are PBE0-D3(BJ) 14% (a miss), r²SCAN-D4 17% (a miss), ωB97M(2) 27% (a miss), CCSD(T) 9.9% on 18. CCSD(T)'s leaves out 2 cases with a free Cu atom or opposed spins, withheld by a rule made after this check showed that such values can be far off.", "check_of_the_search": "Of 139 random reactions that were searched again, with 2.5 times the effort and other random starts, 0 of 263 species and 2 of 32 saddles came out over 4 kJ/mol lower. The largest fall in a barrier was 41 kJ/mol (13%). The reaction enthalpies moved by a mean of 0.1 kJ/mol (0.04%). That leaves out 1 whose repeat hadn't ended.", "products_less_reactants": {"enthalpy_at_298_K_kJ_per_mol": {"ωB97M-V": 162.7, "PBE0-D3(BJ)": 179.7, "r²SCAN-D4": 213.2, "ωB97M(2)": 199.3, "CCSD(T)": 184.1}, "agreement": "The 5 values agree on its sign. They span 50 kJ/mol, or 31% of ωB97M-V's.", "its_parts_kJ_per_mol": {"ωB97M-V electronic energy": 172.1, "spin–orbit shift": 0.0, "PBE0-D3(BJ) zero-point energy": -11.0, "heating to 298 K": 1.6}, "PBE0-D3(BJ)_entropy_at_298_K_J_per_mol_K": 141, "ωB97M-V_Gibbs_energy_at_1_bar_kJ_per_mol": {"298 K": 121, "500 K": 90, "700 K": 60}, "D3(BJ)_dispersion's_part_of_PBE0's_value_kJ_per_mol": 9.4}, "the_broken_bond_in_PBE0-D3(BJ)": {"ligand": "PH3", "distances_Å": {"Cu–P": 2.096}, "bond_order": 0.61, "relaxed_force_constant_N_per_m": 190, "ligand's_intrinsic_charge_e": 0.12, "ligand's_Bader_charge_e": 0.15, "electronic_energy_to_part_the_unrelaxed_fragments_kJ_per_mol": 192, "their_relaxation_afterwards_kJ_per_mol": {"the rest": -1, "the ligand": -2}}, "ceilings_on_the_rate": {"method": "A rough ceiling, as no path was searched: the equilibrium constant, times the rate at which the two products would rejoin if every collision of hard spheres 5 Å across did so, and at most kT/h. A barrier to rejoining, a change of spin or the need to line up makes the real rate lower, perhaps by powers of ten. It's the forward rate alone, in the high-pressure limit, so a small molecule at a reactor's pressure can be far slower, and a surface far faster. The rates aren't checked against measurements, and an error of 10 kJ/mol changes one 8-fold at 300 °C. The methods share their entropies, whose error can be tenfold too, and isn't in the spread.", "200 °C": {"log10_of_the_rate_per_s": {"ωB97M-V": -0.5, "PBE0-D3(BJ)": -2.4, "r²SCAN-D4": -6.1, "ωB97M(2)": -4.6, "CCSD(T)": -2.9}, "spread_across_methods_in_powers_of_ten": 5.6, "in_ωB97M-V": {"set_by": "the products' parting", "ΔH_kJ_per_mol": 161, "log10_of_the_prefactor_of_exp(−ΔH/RT)_per_s": 17.2}}, "300 °C": {"log10_of_the_rate_per_s": {"ωB97M-V": 2.6, "PBE0-D3(BJ)": 1.1, "r²SCAN-D4": -2.0, "ωB97M(2)": -0.7, "CCSD(T)": 0.7}, "spread_across_methods_in_powers_of_ten": 4.6, "in_ωB97M-V": {"set_by": "the products' parting", "ΔH_kJ_per_mol": 160, "log10_of_the_prefactor_of_exp(−ΔH/RT)_per_s": 17.2}}, "400 °C": {"log10_of_the_rate_per_s": {"ωB97M-V": 4.8, "PBE0-D3(BJ)": 3.5, "r²SCAN-D4": 0.9, "ωB97M(2)": 2.0, "CCSD(T)": 3.2}, "spread_across_methods_in_powers_of_ten": 3.9, "in_ωB97M-V": {"set_by": "the products' parting", "ΔH_kJ_per_mol": 158, "log10_of_the_prefactor_of_exp(−ΔH/RT)_per_s": 17.1}}}, "species": [{"species": "CuCp(PH3)", "name": "(cyclopentadienyl)(phosphine)copper", "formula": "C5H8CuP", "spin": "singlet", "starts_relaxed": {"by the learned potential": 40, "by DFT, until clearly higher": 1}, "in_PBE0-D3(BJ)": {"bonds_to_the_centre": [{"ligand": "Cp", "count": 1, "binds": "by 5 of its 5 possible donor atoms", "distances_Å": {"Cu–C": [2.185, 2.185, 2.185, 2.185, 2.185]}, "sum_of_those_bonds'_orders": 0.52, "ligand's_intrinsic_charge_e": -0.86}, {"ligand": "PH3", "count": 1, "distances_Å": {"Cu–P": 2.096}, "bond_order": 0.61, "relaxed_force_constant_N_per_m": 190, "ligand's_intrinsic_charge_e": 0.12}], "angles_degrees": {"Cp–Cu–P": [180]}, "centre's_charge_e": {"intrinsic": 0.74, "Bader": 0.38}, "dipole_moment_D": 3.59, "highest_filled_level_eV": -5.73, "orbital_gap_eV": 5.16, "zero_point_energy_kJ_per_mol": 290.3, "entropy_at_298_K_J_per_mol_K": 373, "strongest_harmonic_infrared_bands_[cm⁻¹,km/mol]": [[260, 23], [789, 154], [1027, 209], [2442, 143], [3255, 14]], "atoms_Å": "Cu 0.000 0.000 0.000; C -1.459 1.484 -0.666; C -2.142 0.290 -0.320; C -1.913 0.035 1.056; C -1.088 1.073 1.562; C -0.808 1.968 0.498; H -1.456 1.954 -1.637; H -2.749 -0.308 -0.983; H -2.314 -0.789 1.624; H -0.752 1.176 2.582; H -0.222 2.872 0.567; P 1.705 -1.116 -0.490; H 1.579 -2.445 -0.951; H 2.694 -1.370 0.486; H 2.581 -0.669 -1.504"}}, {"species": "CuCp", "name": "(cyclopentadienyl)copper", "formula": "C5H5Cu", "spin": "singlet", "spins_tried": ["singlet", "triplet"], "starts_relaxed": {"by the learned potential": 30, "by DFT, until clearly higher": 2}, "in_PBE0-D3(BJ)": {"bonds_to_the_centre": [{"ligand": "Cp", "count": 1, "binds": "by 5 of its 5 possible donor atoms", "distances_Å": {"Cu–C": [2.158, 2.158, 2.158, 2.159, 2.159]}, "sum_of_those_bonds'_orders": 0.66, "ligand's_intrinsic_charge_e": -0.9}], "centre's_charge_e": {"intrinsic": 0.89, "Bader": 0.54}, "dipole_moment_D": 2.35, "highest_filled_level_eV": -5.68, "orbital_gap_eV": 3.53, "zero_point_energy_kJ_per_mol": 216.4, "entropy_at_298_K_J_per_mol_K": 303, "strongest_harmonic_infrared_bands_[cm⁻¹,km/mol]": [[305, 9], [762, 11], [784, 159], [1019, 61], [3254, 8]], "atoms_Å": "Cu 0.000 0.000 0.000; C 1.941 -0.126 0.936; C 1.049 -1.031 1.579; C 0.610 -1.978 0.611; C 1.230 -1.658 -0.630; C 2.053 -0.514 -0.429; H 2.477 0.681 1.412; H 0.791 -1.030 2.627; H -0.038 -2.820 0.797; H 1.134 -2.216 -1.549; H 2.689 -0.052 -1.169"}}, {"species": "PH3", "name": "phosphine", "formula": "H3P", "smiles": "P", "spin": "singlet"}], "run_times": ["search over shapes, conformers and spins, with the learned potential OrbMol-v2, 3 runs (4 to 15 atoms): 8 to 94 s each on 4 vCPUs (AMD EPYC).", "PBE0-D3(BJ) relaxations and vibrations, in the DFT code (15 atoms): 129 s on 8 vCPUs (AMD EPYC).", "single points in four functionals, with PBE0's charges and bond orders, in the DFT code (15 atoms): 80 s on 8 vCPUs (AMD EPYC).", "PBE0-D3(BJ) relaxations and vibrations, in the DFT code, 2 runs (4 to 11 atoms): 8 to 204 s each on 4 vCPUs (AMD EPYC).", "single points in four functionals, with PBE0's charges and bond orders, in the DFT code, 2 runs (4 to 11 atoms): 8 to 638 s each on 4 vCPUs (AMD EPYC).", "CCSD(T) in a triple-zeta basis, and MP2 in a quadruple-zeta one, in the DFT code, 2 runs (11 to 15 atoms): 72 to 280 s each on 16 vCPUs (AMD EPYC).", "CCSD(T) in a triple-zeta basis, and MP2 in a quadruple-zeta one, in the DFT code (4 atoms): 4 s on 4 vCPUs (AMD EPYC).", "PBE0-D3(BJ) single points of the two unrelaxed fragments, in the DFT code (11 atoms): 28 s on 4 vCPUs (AMD EPYC)."]}